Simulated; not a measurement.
{"formula": "RbCeGeS4", "space_group": "P2_1/m", "property": "band gap", "method": {"name": "HSE06, without phonons or spin–orbit coupling", "program": "dft", "known_error": "We have no test on such magnets, and in our tests on 44 magnetic insulators of 3d metals HSE06 missed the measured gap by 0.7 eV on average."}, "notes": ["Whether the gap is direct is judged in the zone of the magnetic cell, which is twice as large as the crystal's primitive cell and folds its bands.", "The remaining notes are on the crystal's structure and ground state.", "r²SCAN leaves the 4f electron of trivalent Ce at the Fermi level, which can make an insulator a metal. A partly filled 4f shell has several states in r²SCAN, and a calculation can end in one that is up to 0.1 eV per atom above the lowest.", "r²SCAN+rVV10 can choose the wrong magnetic order, or give one to a crystal that really has none."], "values": {"band_gap_eV": 3.19, "gap_type": "indirect", "least_direct_gap_eV": 3.38}, "structure": {"cell": {"a": 6.606, "b": 6.65, "c": 8.956, "beta": 108.07}, "sites": [["Rb", "2e", 0.234, 0.25, 0.4368], ["Ce", "2e", 0.2637, 0.25, 0.9465], ["Ge", "2e", 0.7122, 0.25, 0.8193], ["S", "2e", 0.9101, 0.25, 0.0699], ["S", "2e", 0.9092, 0.25, 0.663], ["S", "4f", 0.4915, 0.5077, 0.7829]], "relaxed_in": "r²SCAN+rVV10", "starting_structure": "a calculated one from the Alexandria database"}, "ground_state": {"method": "r²SCAN+rVV10", "program": "dft", "energy_above_hull_meV_per_atom": 0, "band_gap_eV": 1.0, "magnetic_order": "antiferromagnetic"}, "run_times": {"this_property": ["HSE06 single point with band energies (28 atoms, 12 k-points, bands at 4 k-points, spin-polarised): 70 min on 32 vCPUs (Intel Xeon)."]}}